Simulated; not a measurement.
{"material": "amorphous SiO₂/largely crystalline HfO₂ with an oxide layer of 50% Ba and 50% Mg", "family": "dipole layers between amorphous silica and largely crystalline hafnia", "design": {"dopant": "Ba", "codopant": "Mg", "share": 50}, "added_cations_1e14_per_cm2": {"Ba": 3.63, "Mg": 3.63}, "method": "Learned potentials made this structure. NEP89 quenched the two films, and PET-MAD relaxed them, and then, with every mass set to 25 u, melted the middle of the stack at 5000 K, held it at 3200 K for 4.5 ps, cooled it to 1400 K in 9 ps and then to 100 K, and relaxed it. r²SCAN at 500 eV (PAW, Γ point, dipole correction) then relaxed it for up to 12 steps, towards 0.12 eV/Å. Atoms tagged 0 stayed where the potentials put them, and those tagged 2 moved as one body. The undoped stacks' and crystalline oxides' values were calculated beforehand in the DFT code, with the same PAW files. A threshold shift is the vacuum step of a blank, which is the same stack with a layer of HfO₂, less this stack's.", "check_against_measurements": "This method missed its check: for six elements, differences between mean shifts were 0.32 V off, where 0.25 was allowed and predicting no change gives 0.44. That supports a large change's direction, and not its size. The other quantities are unchecked. No measured shift was compared for Ba.", "limits": "There is no silicon channel, gate metal or fixed charge, and the layer was put at the interface by hand. The potentials have no explicit long-range electrostatics. PET-MAD's energies favour large dipoles more than r²SCAN's do, so it probably exaggerates differences between layers. The slab's free faces can set its gap. The melt's height is fixed by an assumed volume for each oxide, which the added thickness mostly repeats.", "note": "This is one small glass. Its step scatters from glass to glass by 0.6 to 1.2 V, depending on the layer, so only the mean of many is a prediction. A state's shares are as the DFT code divides it among the atoms, and another division would give other shares.", "zero_of_the_shifts": "The blank only adds HfO₂ to HfO₂, which should shift nothing, yet its vacuum step lies 0.26 ± 0.05 V from that of the stack with no layer, for an unknown cause. So the zero of these shifts is unsure by about that much, and those from the blank were mostly more negative than the measured ones.", "threshold_shift_of_all_cells_V": {"mean": -0.983, "standard_error": 0.074, "cells": 128, "mean_from_the_stack_with_no_layer": -0.718}, "r2SCAN": {"vacuum_step_hafnia_less_silica_eV": -0.457, "slab_gap_eV": 4.163, "highest_filled_state_shares": {"O": 0.95, "Si": 0.03, "Hf": 0.01, "Ba": 0.01, "Mg": 0.01}, "lowest_empty_state_shares": {"O": 0.4, "Si": 0.0, "Hf": 0.59, "Ba": 0.0, "Mg": 0.0}, "threshold_shift_V": -1.365, "largest_force_left_eV_per_angstrom": 0.08, "dopants": {"Ba": {"effective_coordination_number": 5.66, "oxygen_bond_angstrom": 2.716, "share_of_its_oxygens_on_Si": 0.85, "share_of_its_oxygens_on_Hf": 0.3}, "Mg": {"effective_coordination_number": 4.33, "oxygen_bond_angstrom": 2.003, "share_of_its_oxygens_on_Si": 0.76, "share_of_its_oxygens_on_Hf": 0.47}}, "Si_O_Si_bridges": 39, "oxygens_on_one_Si": 18, "O_O_bonds": 0}, "structure_from_the_learned_potentials": {"cell_angstrom": [10.5, 10.5, 29.0], "elements": "O O Si O O O O O O Si Si Si Si O O Si O Si O O O Si Si O O Si O O Si O O O O Si O Si Si O O Si O O O O O O O O Si O O O Si O O O O Si Si Si Si O Si Si O O O O O Si O O Hf O O Hf O Hf Hf O O O Hf Hf O O Hf O Hf O Hf O O O Hf O Hf O O O O O Hf O O O O O O O O O O O O O O O O Hf O O Hf Hf O O O Hf O O Hf Hf O O O Hf O O Hf Hf O Hf Hf Hf Ba Ba Ba Ba Mg O O O O O O Mg Mg Mg O O", "tags": "1100100101001000111011101110101010011110011010010110010101100001001110102121212121212111222222121111122122221112111121111112112222112222122121221111111111111111", "positions_angstrom": [[2.464, 3.784, 14.875], [4.41, 8.754, 9.995], [0.344, 5.976, 6.364], [9.718, 9.804, 5.552], [3.675, 4.91, 12.67], [4.152, 6.838, 8.051], [7.251, 0.693, 5.437], [7.96, 4.465, 11.732], [0.529, 8.757, 7.671], [8.211, 8.063, 12.739], [0.458, 9.596, 9.043], [3.5, 6.407, 6.624], [8.05, 10.481, 16.223], [6.832, 5.11, 6.914], [0.654, 3.058, 8.095], [5.507, 4.121, 6.782], [7.137, 10.4, 9.885], [0.226, 7.438, 14.619], [7.776, 5.502, 9.322], [6.113, 8.684, 8.056], [5.697, 5.845, 11.057], [4.013, 3.217, 9.398], [7.359, 5.728, 10.948], [4.323, 5.068, 6.167], [1.5, 2.217, 10.672], [3.046, 8.706, 10.915], [6.496, 6.494, 15.998], [5.189, 3.599, 8.29], [1.405, 2.015, 9.081], [5.562, 2.706, 5.91], [8.137, 7.065, 11.455], [8.28, 10.356, 7.64], [8.99, 1.325, 11.087], [6.818, 10.139, 8.323], [4.544, 0.043, 5.52], [3.811, 3.737, 13.82], [6.459, 7.893, 15.18], [8.127, 10.41, 17.898], [9.617, 9.403, 9.947], [5.759, 1.071, 6.074], [3.595, 9.379, 7.671], [0.853, 6.154, 13.911], [4.626, 2.269, 10.524], [9.48, 6.137, 7.293], [5.087, 4.056, 14.75], [8.721, 3.647, 7.644], [3.735, 7.748, 5.662], [1.703, 9.0, 9.981], [0.486, 8.895, 6.037], [3.53, 4.666, 10.054], [3.184, 7.078, 11.329], [1.92, 6.02, 6.841], [4.563, 8.34, 8.475], [1.29, 8.565, 15.192], [1.916, 9.595, 5.592], [6.911, 7.659, 13.633], [0.292, 7.362, 5.467], [1.179, 2.725, 15.279], [8.566, 10.336, 10.795], [8.717, 0.44, 6.168], [3.476, 9.358, 6.042], [0.119, 4.393, 5.885], [10.071, 3.192, 6.879], [4.046, 5.67, 11.269], [9.642, 1.796, 6.167], [0.574, 0.648, 8.667], [3.205, 9.902, 11.978], [2.935, 2.325, 8.551], [10.084, 6.839, 16.039], [8.234, 5.179, 7.781], [9.547, 8.05, 13.648], [5.866, 0.78, 7.67], [6.51, 5.634, 22.037], [10.227, 2.884, 19.333], [4.761, 6.747, 21.746], [6.472, 6.568, 18.273], [6.508, 4.261, 23.509], [4.599, 3.912, 19.348], [1.262, 2.97, 23.137], [6.42, 2.858, 19.643], [3.012, 4.261, 23.508], [2.709, 8.41, 18.541], [8.261, 8.22, 23.133], [3.065, 1.129, 17.906], [1.263, 9.475, 21.55], [10.194, 8.081, 19.284], [8.25, 3.922, 19.45], [1.099, 0.079, 17.955], [3.009, 5.634, 22.034], [3.01, 9.511, 23.509], [10.011, 0.387, 22.033], [10.01, 4.263, 23.51], [3.011, 1.82, 23.563], [6.511, 7.07, 23.562], [1.229, 9.341, 19.48], [1.262, 4.225, 21.553], [9.816, 6.484, 17.997], [9.934, 5.384, 19.891], [7.504, 9.09, 15.624], [6.442, 8.06, 19.796], [2.995, 10.445, 16.171], [8.259, 4.225, 21.554], [8.261, 2.97, 23.136], [9.883, 0.148, 19.845], [10.011, 1.822, 23.561], [3.01, 7.07, 23.559], [4.761, 1.499, 21.746], [10.011, 7.073, 23.561], [8.209, 2.475, 17.896], [5.145, 5.021, 17.826], [8.224, 5.169, 17.85], [8.259, 9.475, 21.549], [1.335, 2.228, 16.853], [6.546, 0.099, 19.89], [3.009, 6.445, 16.026], [4.927, 7.801, 17.802], [8.26, 6.75, 21.745], [3.05, 5.29, 19.932], [6.62, 5.366, 19.934], [6.409, 1.381, 18.239], [4.864, 10.451, 17.952], [6.897, 1.114, 16.03], [9.98, 1.337, 18.096], [6.51, 0.384, 22.036], [2.746, 2.833, 19.178], [3.036, 0.105, 19.848], [10.01, 9.513, 23.502], [1.262, 8.22, 23.133], [4.76, 9.472, 21.552], [1.262, 1.502, 21.746], [8.199, 9.104, 19.482], [1.324, 4.264, 19.404], [4.762, 4.223, 21.551], [6.511, 1.82, 23.562], [6.511, 9.511, 23.508], [4.761, 8.218, 23.135], [0.951, 5.248, 17.722], [8.26, 1.501, 21.745], [3.01, 0.384, 22.037], [3.298, 8.294, 16.494], [1.26, 6.75, 21.744], [4.716, 9.122, 19.389], [10.01, 5.635, 22.037], [4.762, 2.969, 23.135], [4.855, 0.361, 14.311], [0.114, 3.886, 12.356], [7.16, 2.638, 10.062], [7.764, 3.92, 15.542], [1.352, 5.37, 15.698], [4.931, 8.453, 15.211], [8.081, 9.566, 12.156], [1.156, 1.508, 14.264], [9.577, 0.474, 16.016], [3.769, 2.287, 13.162], [4.708, 2.4, 17.754], [4.664, 5.463, 16.013], [1.041, 10.477, 15.478], [3.119, 1.375, 11.566], [10.424, 3.745, 15.174], [8.133, 7.718, 17.993]]}, "structure_after_r2SCAN": {"cell_angstrom": [10.5, 10.5, 29.0], "elements": "O O Si O O O O O O Si Si Si Si O O Si O Si O O O Si Si O O Si O O Si O O O O Si O Si Si O O Si O O O O O O O O Si O O O Si O O O O Si Si Si Si O Si Si O O O O O Si O O Hf O O Hf O Hf Hf O O O Hf Hf O O Hf O Hf O Hf O O O Hf O Hf O O O O O Hf O O O O O O O O O O O O O O O O Hf O O Hf Hf O O O Hf O O Hf Hf O O O Hf O O Hf Hf O Hf Hf Hf Ba Ba Ba Ba Mg O O O O O O Mg Mg Mg O O", "tags": "1100100101001000111011101110101010011110011010010110010101100001001110102121212121212111222222121111122122221112111121111112112222112222122121221111111111111111", "positions_angstrom": [[2.314, 3.521, 14.637], [4.394, 8.709, 10.002], [0.344, 5.976, 6.364], [9.718, 9.804, 5.552], [3.568, 4.733, 12.528], [4.152, 6.838, 8.051], [7.251, 0.693, 5.437], [7.83, 4.456, 11.735], [0.529, 8.757, 7.671], [8.101, 7.964, 12.561], [0.458, 9.596, 9.043], [3.5, 6.407, 6.624], [7.921, 10.179, 15.897], [6.832, 5.11, 6.914], [0.654, 3.058, 8.095], [5.507, 4.121, 6.782], [7.128, 10.408, 9.88], [0.121, 7.178, 14.342], [7.738, 5.414, 9.301], [6.113, 8.684, 8.056], [5.591, 5.75, 10.946], [3.976, 3.144, 9.321], [7.252, 5.687, 10.889], [4.323, 5.068, 6.167], [1.549, 2.167, 10.586], [3.008, 8.596, 10.885], [6.363, 6.201, 15.693], [5.189, 3.599, 8.29], [1.438, 1.989, 9.005], [5.562, 2.706, 5.91], [8.028, 7.074, 11.209], [8.28, 10.356, 7.64], [8.946, 1.327, 11.132], [6.818, 10.139, 8.323], [4.544, 0.043, 5.52], [3.694, 3.522, 13.643], [6.294, 7.602, 14.894], [7.991, 10.082, 17.563], [9.618, 9.434, 9.956], [5.759, 1.071, 6.074], [3.595, 9.379, 7.671], [0.684, 5.886, 13.601], [4.579, 2.168, 10.423], [9.48, 6.137, 7.293], [4.968, 3.835, 14.557], [8.721, 3.647, 7.644], [3.735, 7.748, 5.662], [1.693, 8.959, 9.943], [0.486, 8.895, 6.037], [3.43, 4.575, 9.938], [3.115, 6.968, 11.235], [1.92, 6.02, 6.841], [4.563, 8.34, 8.475], [1.214, 8.3, 14.849], [1.916, 9.595, 5.592], [6.776, 7.44, 13.347], [0.292, 7.362, 5.467], [1.023, 2.456, 14.988], [8.545, 10.334, 10.807], [8.717, 0.44, 6.168], [3.476, 9.358, 6.042], [0.119, 4.393, 5.885], [10.071, 3.192, 6.879], [3.95, 5.548, 11.171], [9.642, 1.796, 6.167], [0.574, 0.648, 8.667], [3.15, 9.764, 11.971], [2.944, 2.253, 8.412], [10.029, 6.592, 15.776], [8.234, 5.179, 7.781], [9.432, 7.862, 13.45], [5.866, 0.78, 7.67], [6.343, 5.22, 21.703], [10.07, 2.514, 19.021], [4.594, 6.334, 21.412], [6.322, 6.228, 17.97], [6.342, 3.847, 23.175], [4.442, 3.55, 19.01], [1.096, 2.556, 22.803], [6.256, 2.484, 19.313], [2.845, 3.848, 23.174], [2.524, 8.071, 18.165], [8.094, 7.807, 22.799], [2.906, 0.778, 17.586], [1.097, 9.062, 21.216], [10.048, 7.717, 18.964], [8.088, 3.561, 19.113], [0.954, -0.249, 17.642], [2.843, 5.22, 21.7], [2.843, 9.097, 23.175], [9.844, -0.026, 21.699], [9.844, 3.85, 23.176], [2.844, 1.406, 23.23], [6.344, 6.656, 23.228], [1.071, 8.987, 19.145], [1.095, 3.811, 21.219], [9.663, 6.13, 17.704], [9.768, 5.01, 19.564], [7.325, 8.792, 15.352], [6.292, 7.692, 19.478], [2.827, 10.169, 15.822], [8.092, 3.812, 21.22], [8.094, 2.556, 22.802], [9.722, -0.23, 19.515], [9.844, 1.408, 23.227], [2.843, 6.656, 23.225], [4.594, 1.085, 21.412], [9.844, 6.659, 23.227], [8.056, 2.133, 17.581], [4.993, 4.686, 17.518], [8.07, 4.827, 17.519], [8.092, 9.061, 21.215], [1.144, 1.899, 16.536], [6.372, -0.287, 19.535], [2.819, 6.162, 15.713], [4.765, 7.448, 17.48], [8.093, 6.336, 21.411], [2.887, 4.907, 19.6], [6.465, 4.987, 19.606], [6.249, 1.036, 17.904], [4.7, 10.099, 17.592], [6.78, 0.821, 15.704], [9.834, 0.993, 17.771], [6.344, -0.029, 21.702], [2.58, 2.463, 18.838], [2.888, -0.28, 19.522], [9.843, 9.1, 23.168], [1.095, 7.807, 22.799], [4.594, 9.058, 21.218], [1.095, 1.088, 21.412], [8.048, 8.752, 19.143], [1.163, 3.888, 19.077], [4.595, 3.809, 21.217], [6.345, 1.406, 23.228], [6.344, 9.098, 23.174], [4.594, 7.804, 22.801], [0.787, 4.889, 17.409], [8.094, 1.087, 21.411], [2.844, -0.029, 21.703], [3.11, 8.01, 16.148], [1.094, 6.336, 21.41], [4.581, 8.773, 19.044], [9.843, 5.222, 21.703], [4.595, 2.555, 22.801], [4.763, 0.086, 14.088], [-0.012, 3.648, 12.181], [7.087, 2.623, 10.055], [7.584, 3.631, 15.21], [1.172, 5.092, 15.415], [4.761, 8.132, 14.896], [8.013, 9.523, 12.121], [1.003, 1.289, 13.911], [9.448, 0.138, 15.668], [3.725, 2.074, 13.008], [4.55, 2.053, 17.422], [4.502, 5.254, 15.763], [0.909, 10.219, 15.08], [3.059, 1.214, 11.454], [10.276, 3.484, 14.882], [7.987, 7.376, 17.673]]}, "run_times": ["melt and quench of 2 cells with the learned potential PET-MAD, 64 runs (160 atoms): 2,010 to 4,848 s each on 4 vCPUs (AMD EPYC, Intel Xeon).", "r²SCAN relaxation, 128 runs (160 atoms): 110 to 1,041 s each on 16 vCPUs (AMD EPYC, Intel Xeon).", "HSE06 single point, 4 runs (160 atoms): 398 to 559 s each on 16 vCPUs (AMD EPYC)."]}